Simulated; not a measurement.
{"formula": "Y2Pd4GeSi3", "space_group": "P-4m2", "property": "orbital make-up of the electronic states", "method": {"name": "r²SCAN, with Löwdin's projections of the states", "program": "our DFT code", "known_error": "In our tests on 61 crystals, our DFT code and VASP agreed within 0.05 eV on a centre and 1 point on a share nine times in ten, but another choice of orbitals often changes a share by 10 to 60% of itself, and typically moves a centre by 0.1 eV, or by 0.3 for an early metal's d and 0.7 for a metal's p."}, "notes": ["Our DFT code projects the states on free atoms' orbitals, made orthogonal by Löwdin's method, and our own script averages over energy, so counts and shares are approximate.", "A shell's centre is the mean energy of the middle 80% of its filled states, over all its element's atoms, and its marks are the means around their 10% and 90% points. Its count includes its share of the bonds, so a formally empty shell has one too.", "Energies are from the Fermi level, and states are counted down to −12 eV, or −17 for Y 4d, Ge 4s, Ge 4p and Si 3p. A shell may have gaps between its marks, so its centre is a mean and needn't be a level. Weight in a distant band can pull a mark far out, and the centre too.", "Densities of states are of both spins, and are converged to about 5%, except beside narrow peaks and in dips. Those at the Fermi level are averaged over about 0.1 eV, so beside a steep edge they take in its tail.", "The rest of the states lies in shells that aren't named, such as most elements' outer s, or in no orbital, as between the atoms. Most metals' empty p shells aren't projected on, so their neighbours' counts and shares take in part of that weight.", "The d shell of Y is wide enough to take in part of the neighbours' states, so its weight in the filled states and at the Fermi level can be too high."], "values": {"filled_shells": {"Y 4d": {"electrons_per_atom": 2.1, "centre_eV": -2.58, "lower_mark_eV": -7.6, "upper_mark_eV": -0.3}, "Pd 4d": {"electrons_per_atom": 9.2, "centre_eV": -4.18, "lower_mark_eV": -5.9, "upper_mark_eV": -2.3}, "Ge 4s": {"electrons_per_atom": 1.4, "centre_eV": -9.38, "lower_mark_eV": -11.5, "upper_mark_eV": -2.8}, "Ge 4p": {"electrons_per_atom": 2.9, "centre_eV": -3.89, "lower_mark_eV": -7.6, "upper_mark_eV": -0.9}, "Si 3p": {"electrons_per_atom": 2.9, "centre_eV": -3.56, "lower_mark_eV": -6.2, "upper_mark_eV": -0.6}}, "states_at_the_fermi_level_per_eV_per_atom": 0.44, "mean_states_per_eV_per_atom_in_ranges_from_the_fermi_level": {"−1.5 to 0 eV": 0.49, "−0.3 to 0 eV": 0.45, "0 to 0.3 eV": 0.41, "0 to 1.5 eV": 0.35}, "shares_at_the_fermi_level_percent": {"Y 4d": 30, "Si 3p": 28, "Pd 4d": 24, "Ge 4p": 5, "Ge 4s": 2, "the rest": 10}, "states_at_the_fermi_level_per_eV_per_atom_of_its_element": {"Y 4d": 0.66, "Pd 4d": 0.26, "Ge 4s": 0.1, "Ge 4p": 0.24, "Si 3p": 0.41}}, "structure": {"cell": {"a": 4.169, "c": 10.015}, "sites": [["Y", "2g", 0, 0.5, 0.2497], ["Pd", "1a", 0, 0, 0], ["Pd", "1b", 0.5, 0.5, 0], ["Pd", "2g", 0, 0.5, 0.6325], ["Ge", "1c", 0.5, 0.5, 0.5], ["Si", "1d", 0, 0, 0.5], ["Si", "2g", 0, 0.5, 0.8696]], "relaxed_in": "r²SCAN", "starting_structure": "a calculated one from the Alexandria database"}, "ground_state": {"method": "r²SCAN", "program": "our DFT code", "energy_above_hull_meV_per_atom": 59, "magnetic_order": "none"}, "notes_on_the_results": {"notes": ["Within 1.5 eV of the Fermi level the density of states, per eV and atom and averaged over about 0.1 eV, is highest (0.56) at −0.55 eV. Within 1.5 eV of the Fermi level it is lowest (0.28) at +1.45 eV."]}, "run_times": {"this_property": ["Our DFT code, r²SCAN single point with density of states (10 atoms, 324 k-points, 1,792-point k-mesh for the density of states): 29 s on 16 vCPUs (AMD EPYC)."]}}